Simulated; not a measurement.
{"formula": "LaMnO3", "space_group": "Pnma", "property": "Bader charges", "method": {"name": "r²SCAN+U (U = 1.7 eV on Mn), with Bader's analysis of the density", "program": "our DFT code", "known_error": "In our tests on over 100 crystals, our DFT code's and VASP's mean charges of an element differed by 0.01 e in the median, and by about 0.3 e at most, in perchlorates, where our DFT code's match a calculation with all the electrons."}, "notes": ["A Bader charge is not an oxidation state: in a salt it's usually smaller, and in an alloy it also counts how the atoms share the space.", "Our own script averages the atoms' charges, and gives any maximum of the density on a bond between two like atoms of a non-metal or metalloid to those atoms.", "Electrons between the atoms, as in an electride, count as an atom's unless the density has a maximum there.", "The remaining notes are on the crystal's structure and ground state.", "r²SCAN+U can choose the wrong magnetic order, or give one to a crystal that really has none."], "caution": "The crystal's structure or ground state is in some doubt; see the notes after the results.", "values": {"mean_charges_e": {"La": 2.15, "Mn": 1.79, "O": -1.31}, "mean_basin_volumes_Å3": {"La": 17.5, "Mn": 7.5, "O": 11.9}}, "structure": {"cell": {"a": 5.56, "b": 7.865, "c": 5.548}, "sites": [["La", "4c", 0.0297, 0.25, 0.4934], ["Mn", "4a", 0, 0, 0], ["O", "4c", 0.4876, 0.25, 0.5728], ["O", "8d", 0.2181, 0.5391, 0.722]], "relaxed_in": "r²SCAN+U (U = 1.7 eV on Mn)", "starting_structure": "a measured one from the Crystallography Open Database"}, "ground_state": {"method": "r²SCAN+U", "program": "our DFT code", "energy_above_hull_meV_per_atom": 0, "magnetic_order": "ferromagnetic", "kind_of_order_is_decided_in_this_method": false}, "notes_on_the_results": {"notes": ["The remaining notes are on the crystal's structure and ground state.", "A state with opposed spins, which keeps the starting structure's unequal bonds, lies a little higher, and the real crystal may be in it.", "The crystal comes out as a metal with its U, which suits insulators: a U favours moments, and an order of charges or orbitals that would open a gap can be missed."]}, "run_times": {"this_property": ["Our DFT code, r²SCAN+U single point with Bader charges (20 atoms, 392 k-points, spin-polarised): 50 s on 16 vCPUs (AMD EPYC)."]}}